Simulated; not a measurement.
{"formula": "SrScZn2", "space_group": "P4/mmm", "property": "Bader charges", "method": {"name": "r²SCAN, with Bader's analysis of the density", "program": "our DFT code", "known_error": "In our tests on over 100 crystals, our DFT code's and VASP's mean charges of an element differed by 0.01 e in the median, and by about 0.3 e at most, in perchlorates, where our DFT code's match a calculation with all the electrons."}, "notes": ["A Bader charge is not an oxidation state: in a salt it's usually smaller, and in an alloy it also counts how the atoms share the space.", "Our own script averages the atoms' charges, and gives any maximum of the density on a bond between two like atoms of a non-metal or metalloid to those atoms.", "Electrons between the atoms, as in an electride, count as an atom's unless the density has a maximum there."], "values": {"mean_charges_e": {"Sr": 1.22, "Sc": 1.43, "Zn": -1.33}, "mean_basin_volumes_Å3": {"Sr": 20.9, "Sc": 13.1, "Zn": 29.1}}, "structure": {"cell": {"a": 3.567, "c": 7.249}, "sites": [["Sr", "1a", 0, 0, 0], ["Sc", "1b", 0, 0, 0.5], ["Zn", "2h", 0.5, 0.5, 0.3086]], "relaxed_in": "r²SCAN", "starting_structure": "a calculated one from the Alexandria database"}, "ground_state": {"method": "r²SCAN", "program": "our DFT code", "energy_above_hull_meV_per_atom": 75, "magnetic_order": "none"}, "run_times": {"this_property": ["Our DFT code, r²SCAN single point with Bader charges (4 atoms, 2,366 k-points): 16 s on 4 vCPUs (AMD EPYC)."]}}